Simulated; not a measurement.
{"formula": "Cs3Bi(AsO4)2", "space_group": "P-3m1", "property": "effective masses", "method": {"name": "r²SCAN without spin–orbit coupling or phonons, as the bare bands' conductivity masses, averaged over each edge's carriers at 300 K", "program": "The DFT code and BoltzTraP2 26.3.1", "known_error": "Without spin–orbit coupling, masses in compounds of Tl, Pb, Bi, Po or At can be far off, and in our tests on two lead chalcogenides were about four times the measured ones or more."}, "notes": ["A carrier's mass is the harmonic mean over directions.", "The distance to the next band is the least at one k-point, among the states within 0.1 eV of the edge.", "Spin–orbit coupling on its heavy atoms can change the masses markedly.", "The remaining notes are on the crystal's structure and ground state.", "With spin–orbit coupling a gap in r²SCAN is usually too narrow, so it needn't be nearer the real one than the gap without."], "values": {"electron_mass_mₑ": 0.47, "electron_masses_by_direction_mₑ": {"in the ab plane": 0.34, "along c": 2.6}, "electron_density_of_states_mass_mₑ": 0.63, "effective_density_of_conduction_states_at_300_K_per_cm3": 1.3e+19, "conduction_bottom_at": "A", "distance_to_the_next_conduction_band_eV": 1.62, "hole_mass_mₑ": 1.8, "hole_masses_by_direction_mₑ": {"in the ab plane": 1.6, "along c": 2.4}, "hole_density_of_states_mass_mₑ": 2.6, "effective_density_of_valence_states_at_300_K_per_cm3": 1.1e+20, "valence_top_at": "H", "distance_to_the_next_valence_band_eV": 0.34}, "structure": {"cell": {"a": 6.071, "c": 8.631}, "sites": [["Cs", "1a", 0, 0, 0], ["Cs", "2d", "1/3", "2/3", 0.249], ["Bi", "1b", 0, 0, 0.5], ["As", "2d", "1/3", "2/3", 0.7238], ["O", "2d", "1/3", "2/3", 0.9165], ["O", "6i", 0.1801, 0.8199, 0.6586]], "relaxed_in": "r²SCAN", "starting_structure": "a calculated one from the Alexandria database"}, "ground_state": {"method": "r²SCAN", "program": "dft", "energy_above_hull_meV_per_atom": 0, "magnetic_order": "none"}, "notes_on_the_results": {"notes": ["The remaining notes are on the crystal's structure and ground state.", "Without spin–orbit coupling, a wide gap in r²SCAN of an oxide of Bi is typically within about 10% of the measured edge of absorption."]}, "run_times": {"this_property": ["r²SCAN single point with band energies (14 atoms, 36 k-points, bands at 31 k-points): 12 s on 4 vCPUs (AMD EPYC).", "r²SCAN single point with band energies, 4 runs (14 atoms, 36 k-points): from 12 s (bands at 101 k-points) to 15 s (bands at 320 k-points) on 16 vCPUs (AMD EPYC), summing to 53 s.", "BoltzTraP2, band interpolation and Boltzmann transport (14 atoms, 4 bands, 267 irreducible k-points): 5 s on 4 vCPUs (AMD EPYC).", "Together these used 15 vCPU-minutes."]}}